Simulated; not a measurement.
{"formula": "Ba4BiSn3O12", "space_group": "Im-3m", "property": "orbital make-up of the electronic states", "method": {"name": "r²SCAN, with Löwdin's projections of the states", "program": "our DFT code", "known_error": "In our tests on 61 crystals, our DFT code and VASP agreed within 0.05 eV on a centre and 1 point on a share nine times in ten, but another choice of orbitals often changes a share by 10 to 60% of itself, and typically moves a centre by 0.1 eV, or by 0.3 for an early metal's d and 0.7 for a metal's p."}, "notes": ["Our DFT code projects the states on free atoms' orbitals, made orthogonal by Löwdin's method, and our own script averages over energy, so counts and shares are approximate.", "A shell's centre is the mean energy of the middle 80% of its filled states, over all its element's atoms, and its marks are the means around their 10% and 90% points. Its count includes its share of the bonds, so a formally empty shell has one too.", "What a shell has below the lowest energy that is counted, as in the 2s bands of N, O and F, is left out, so its count can be short.", "Energies are from the Fermi level, and states are counted down to −12 eV, or −17 for Ba 5p, Bi 6s and Sn 5s. A shell may have gaps between its marks, so its centre is a mean and needn't be a level. Weight in a distant band can pull a mark far out, and the centre too.", "Densities of states are of both spins, and are converged to about 5%, except beside narrow peaks and in dips. Those at the Fermi level are averaged over about 0.1 eV, so beside a steep edge they take in its tail.", "The rest of the states lies in shells that aren't named, such as most elements' outer s, or in no orbital, as between the atoms. Most metals' empty p shells aren't projected on, so their neighbours' counts and shares take in part of that weight.", "The empty d shell of Ba is projected on for the shares, and not for the counts.", "The d shell of Ba is wide enough to take in part of the neighbours' states, so its weight at the Fermi level can be too high.", "These states are calculated without spin–orbit coupling, which would split Ba 5p, Bi 6p and Sn 5p."], "caution": "The crystal's structure or ground state is in some doubt; see the notes after the results.", "structure": {"cell": {"a": 8.395}, "sites": [["Ba", "8c", 0.25, 0.25, 0.25], ["Bi", "2a", 0, 0, 0], ["Sn", "6b", 0, 0.5, 0.5], ["O", "12d", 0.25, 0, 0.5], ["O", "12e", 0.2578, 0, 0]], "relaxed_in": "r²SCAN", "starting_structure": "a calculated one from the Alexandria database"}, "values": {"filled_shells": {"Ba 5p": {"electrons_per_atom": 5.9, "centre_eV": -11.9, "lower_mark_eV": -12.1, "upper_mark_eV": -11.2}, "Bi 6s": {"electrons_per_atom": 1.3, "centre_eV": -8.92, "lower_mark_eV": -11.0, "upper_mark_eV": -0.3}, "Bi 6p": {"electrons_per_atom": 1.2, "centre_eV": -5.58, "lower_mark_eV": -7.7, "upper_mark_eV": -3.3}, "Sn 5s": {"electrons_per_atom": 0.6, "centre_eV": -7.5, "lower_mark_eV": -9.1, "upper_mark_eV": -3.4}, "Sn 5p": {"electrons_per_atom": 0.9, "centre_eV": -5.01, "lower_mark_eV": -7.9, "upper_mark_eV": -2.9}, "O 2p": {"electrons_per_atom": 5.2, "centre_eV": -3.07, "lower_mark_eV": -6.1, "upper_mark_eV": -1.8}}, "states_at_the_fermi_level_per_eV_per_atom": 0.14, "mean_states_per_eV_per_atom_in_ranges_from_the_fermi_level": {"−1.5 to 0 eV": 0.054, "−0.3 to 0 eV": 0.091, "0 to 0.3 eV": 0.11, "0 to 1.5 eV": 0.033}, "shares_at_the_fermi_level_percent": {"O 2p": 55, "Bi 6s": 27, "Sn 5p": 6, "Sn 5s": 5, "the rest": 7}, "states_at_the_fermi_level_per_eV_per_atom_of_its_element": {"Ba 5d": 0.002, "Bi 6s": 0.76, "Bi 6p": 0.003, "Sn 5s": 0.045, "Sn 5p": 0.053, "O 2p": 0.13}}, "ground_state": {"method": "r²SCAN", "program": "our DFT code", "energy_above_hull_meV_per_atom": 27, "magnetic_order": "none"}, "notes_on_the_results": {"notes": ["Within 1.5 eV of the Fermi level the density of states, per eV and atom and averaged over about 0.1 eV, is highest (0.49) at the lower end of that range. Within 1.5 eV of the Fermi level it is lowest (0.000) at the upper end of that range.", "The remaining notes are on the crystal's structure and ground state.", "The ground state's Fermi level lies about 0.8 eV below a gap of about 2.0 eV, with 1 hole between them for every 20 atoms.", "By the formula's charges, its Bi has a partly filled s shell, so in the real crystal those ions may split into two valences and open a gap. In our tests BaBiO₃, SrBiO₃ and BiO₂ were metals with one Bi site, but had gaps in lower forms with two."]}, "run_times": {"this_property": ["Our DFT code, r²SCAN single point with density of states, 2 runs (20 atoms, 6×6×6 k-mesh, 11×11×11 k-mesh for the density of states): 19 to 21 s each on 16 vCPUs (AMD EPYC).", "Of these, the runs added for the analysis of the shells (methods run: r²SCAN) used 5.1 vCPU-minutes.", "Of these, the runs added for the analysis of the Fermi level (methods run: r²SCAN) used 5.6 vCPU-minutes.", "A calculation may also rest on runs that weren't added for it."]}}